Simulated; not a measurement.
{"formula": "LaNi4Rh", "space_group": "Cmmm", "property": "magnetic ground state among collinear orders", "method": {"name": "r²SCAN", "program": "dft", "known_error": "On metals of V to Ni other than oxides and halides in our tests, it told rightly whether a magnet has a net moment or is an antiferromagnet in 82 of 96, made strong magnets' net moments 14% too large on average, and gave moments to 13 of 22 that have no magnetic order. Its competing phases and elements may have used any of our builds. Put on one zero, their energies agreed within 0.13 meV per atom in nine of ten, but about one magnetic run in fifty ended in another state."}, "notes": ["The moments are spins alone, and a site's is that within a sphere whose radius is about 0.4 of its atom's shortest bond.", "A label such as Ni1 counts that element's sites, in the structure's order.", "Moments that are too large can reverse the polarisation's sign, as they do in iron.", "In our tests r²SCAN made most magnetic metals' net moments too large, a few by over half. A weak moment can be several times too large, and even a large one may not be real."], "caution": "Some of these results are doubtful; see the notes after them.", "structure": {"cell": {"a": 4.885, "b": 9.048, "c": 3.984}, "sites": [["La", "2a", 0, 0, 0], ["Ni", "4f", 0.25, 0.25, 0.5], ["Ni", "4i", 0, 0.3186, 0], ["Rh", "2c", 0.5, 0, 0.5]], "relaxed_in": "r²SCAN", "starting_structure": "a calculated one from the Materials Project"}, "values": {"magnetic_order": "ferromagnetic", "kind_of_order_is_decided_in_this_method": true, "net_moment_μB_per_formula_unit": 2.21, "magnetisation_T": 0.29, "site_moments_μB": {"La": -0.08, "Ni1": 0.62, "Ni2": 0.52, "Rh": 0.36}, "spin_polarisation_at_fermi_level_percent": -51, "list_of_orders": [{"order": "parallel spins", "energy_meV_per_magnetic_atom": 0}, {"order": "spins opposed in all of the Ni2–Ni2 pairs at 3.28 Å and none of the Ni1–Ni1 pairs at 3.98 Å (0.5 μB on Ni and no moment on Rh)", "energy_meV_per_magnetic_atom": 7.5}, {"order": "spins opposed in all of the Ni1–Ni1 pairs at 3.98 Å and all of the Rh–Rh pairs at 3.98 Å (0.5 μB on only half of the Ni and 0.2 μB on Rh)", "energy_meV_per_magnetic_atom": 15.5}]}, "ground_state": {"method": "r²SCAN", "program": "dft", "energy_above_hull_meV_per_atom": 6}, "notes_on_the_results": {"notes": ["By their coarse meshes of k-points, the list's energies can be several meV off.", "The polarisation is averaged over about 0.1 eV, and is negative since it favours the minority spin.", "This is the lowest state found from 16 collinear starts. The list's distances and energies, per Ni or Rh atom, are from rougher runs with fewer k-points, on the structure relaxed from parallel spins. With the two compared states relaxed and with the full k-points, the best other state lies 6.9 meV per Ni or Rh atom higher. The list leaves out further states, from +16.9 up."]}}